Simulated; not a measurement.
{"material": "amorphous Si₀.₉Nb₀.₁O₂.₀₅ on 4H-SiC", "family": "amorphous insulators on GaN and silicon carbide", "design": {"channel": "4H-SiC", "host": "Si", "guest": "Nb", "share": 0.1, "nitrogen": 0}, "what": "one periodic stack of amorphous Si₀.₉Nb₀.₁O₂.₀₅ and 4H-SiC(0001), with two interfaces", "formula": "Nb4C120H24O84Si151", "method": "Quenched from the melt with the learned potential PET-MAD, and partly relaxed in r²SCAN with the channel's inner planes held. The barriers use this stack's line-up, HSE06 edges for the channel, and dielectric-dependent PBE0 edges for the vibrating glass. The channel is two mirrored halves, whose backs are capped with hydrogen and face each other across a gap.", "check_against_measurements": {"summary": "Barriers for holes were compared with 18 photoemission values from three groups, mostly of simple oxides on GaN. A change of insulator within one group's values was 0.63 eV off, against 1.03 eV for predicting no change, but among the metal oxides alone it was hardly better than predicting no change. Barriers for electrons failed the same check (1.6 eV off, no better than no change), and oxynitrides, the interface's own dipole and the other properties are unchecked.", "properties": {"barrier for holes": {"bar": "missed, with an error in a change of 0.63 eV, where 0.5 was allowed and predicting no change gives 1.03", "least_change_taken_as_resolved": "0.65 eV"}}, "failed": {"barrier for electrons": "an error in a change of 1.63 eV, against a bar of 0.50 and 1.60 for predicting no change"}}, "known_limit": "Against 12 measured cases on GaN and SiC, ten of this method's conduction edges were within about 0.8 eV, as often high as low. MgO's was about 3 eV too low, and that of an oxide of Al and Ti 1.5 eV too high. So a change in the barrier for electrons between insulators was no better than predicting none.", "caveats": ["By our own rule, a cell is partly crystallised if its cations' strongest Bragg peak is over half a perfect crystal's. Glassy ones have 0.15 to 0.4 of it, and some lie between.", "The hybrid's gaps of these glasses can miss those of real films by about 2 eV either way. Silica's is 9.9 eV against a measured 8.9 (Afanas'ev and Stesmans, 2000), and MgO's barriers on GaN are 2.3 eV for holes and 0.1 for electrons, against a measured 1.2 and 2.8 (Supardan and colleagues, 2019)."], "against_photoemission": "This very pair wasn't compared. In the check's SiO₂ on 4H-SiC, the insulator's conduction edge over the channel's valence edge is 0.13 eV above one group's measured value, and the barrier for holes is 0.88 eV above one group's measured value. This design may miss by another amount.", "quench_ps": 13.8, "partly_crystallised": false, "strongest_bragg_peak_of_the_cations": 0.261, "barriers_ev": {"electrons": 2.201, "holes": 3.281}, "r2scan_gap_at_one_k_point_ev": 3.107, "largest_force_left_ev_angstrom": 0.042, "structure_from_learned_potential": {"lattice_angstrom": [[9.228, 5.328, 0.0], [-9.228, 5.328, 0.0], [0.0, 0.0, 45.779]], "sites_fractional": [["Si", 0.9964, 0.5096, 0.5964], ["Si", 0.1652, 0.8371, 0.5967], ["Si", 0.0019, 0.0071, 0.6001], ["Si", 0.1698, 0.3375, 0.5965], ["Si", 0.3232, 0.6627, 0.6004], ["Si", 0.3318, 0.1698, 0.5961], ["Si", 0.5013, 0.5061, 0.5983], ["Si", 0.6644, 0.8342, 0.5995], ["Si", 0.4982, 0.0065, 0.5984], ["Si", 0.6746, 0.3385, 0.5998], ["Si", 0.8271, 0.6677, 0.5991], ["Si", 0.8357, 0.1784, 0.6008], ["C", 0.1662, 0.6719, 0.584], ["C", 0.3325, 0.0044, 0.5834], ["C", 0.1655, 0.1681, 0.5835], ["C", 0.3345, 0.5045, 0.5845], ["C", 0.4953, 0.8344, 0.5874], ["C", 0.5015, 0.3363, 0.5866], ["C", 0.6651, 0.6708, 0.5837], ["C", 0.8334, 0.0059, 0.5877], ["C", 0.6668, 0.1685, 0.5851], ["C", 0.8296, 0.5056, 0.5831], ["C", 0.9965, 0.8367, 0.5862], ["C", 0.0022, 0.3404, 0.585], ["Si", 0.1669, 0.6674, 0.5432], ["Si", 0.3335, 0.0009, 0.5428], ["Si", 0.1661, 0.1662, 0.5428], ["Si", 0.3338, 0.5015, 0.5435], ["Si", 0.499, 0.8331, 0.5446], ["Si", 0.5009, 0.334, 0.544], ["Si", 0.6665, 0.6672, 0.5433], ["Si", 0.8333, 0.0012, 0.5447], ["Si", 0.6671, 0.1669, 0.544], ["Si", 0.8322, 0.501, 0.5431], ["Si", 0.9987, 0.8337, 0.544], ["Si", 0.9999, 0.3342, 0.5437], ["C", 0.1667, 0.5, 0.53], ["C", 0.3333, 0.8333, 0.53], ["C", 0.1667, 1.0, 0.53], ["C", 0.3333, 0.3333, 0.53], ["C", 0.5, 0.6667, 0.53], ["C", 0.5, 0.1667, 0.53], ["C", 0.6667, 0.5, 0.53], ["C", 0.8333, 0.8333, 0.53], ["C", 0.6667, 1.0, 0.53], ["C", 0.8333, 0.3333, 0.53], ["C", 0.0, 0.6667, 0.53], ["C", 0.0, 0.1667, 0.53], ["Si", 0.1667, 0.5, 0.4886], ["Si", 0.3333, 0.8333, 0.4886], ["Si", 0.1667, 1.0, 0.4886], ["Si", 0.3333, 0.3333, 0.4886], ["Si", 0.5, 0.6667, 0.4886], ["Si", 0.5, 0.1667, 0.4886], ["Si", 0.6667, 0.5, 0.4886], ["Si", 0.8333, 0.8333, 0.4886], ["Si", 0.6667, 1.0, 0.4886], ["Si", 0.8333, 0.3333, 0.4886], ["Si", 0.0, 0.6667, 0.4886], ["Si", 0.0, 0.1667, 0.4886], ["C", 0.1667, 0.6667, 0.4748], ["C", 0.3333, 0.0, 0.4748], ["C", 0.1667, 0.1667, 0.4748], ["C", 0.3333, 0.5, 0.4748], ["C", 0.5, 0.8333, 0.4748], ["C", 0.5, 0.3333, 0.4748], ["C", 0.6667, 0.6667, 0.4748], ["C", 0.8333, 0.0, 0.4748], ["C", 0.6667, 0.1667, 0.4748], ["C", 0.8333, 0.5, 0.4748], ["C", 0.0, 0.8333, 0.4748], ["C", 0.0, 0.3333, 0.4748], ["Si", 0.1667, 0.6667, 0.4336], ["Si", 0.3333, 0.0, 0.4336], ["Si", 0.1667, 0.1667, 0.4336], ["Si", 0.3333, 0.5, 0.4336], ["Si", 0.5, 0.8333, 0.4336], ["Si", 0.5, 0.3333, 0.4336], ["Si", 0.6667, 0.6667, 0.4336], ["Si", 0.8333, 0.0, 0.4336], ["Si", 0.6667, 0.1667, 0.4336], ["Si", 0.8333, 0.5, 0.4336], ["Si", 0.0, 0.8333, 0.4336], ["Si", 0.0, 0.3333, 0.4336], ["C", 1.0, 0.5, 0.42], ["C", 0.1667, 0.8333, 0.42], ["C", 0.0, 0.0, 0.42], ["C", 0.1667, 0.3333, 0.42], ["C", 0.3333, 0.6667, 0.42], ["C", 0.3333, 0.1667, 0.42], ["C", 0.5, 0.5, 0.42], ["C", 0.6667, 0.8333, 0.42], ["C", 0.5, 1.0, 0.42], ["C", 0.6667, 0.3333, 0.42], ["C", 0.8333, 0.6667, 0.42], ["C", 0.8333, 0.1667, 0.42], ["Si", 1.0, 0.5, 0.3786], ["Si", 0.1667, 0.8333, 0.3786], ["Si", 0.0, 0.0, 0.3786], ["Si", 0.1667, 0.3333, 0.3786], ["Si", 0.3333, 0.6667, 0.3786], ["Si", 0.3333, 0.1667, 0.3786], ["Si", 0.5, 0.5, 0.3786], ["Si", 0.6667, 0.8333, 0.3786], ["Si", 0.5, 1.0, 0.3786], ["Si", 0.6667, 0.3333, 0.3786], ["Si", 0.8333, 0.6667, 0.3786], ["Si", 0.8333, 0.1667, 0.3786], ["C", 0.1667, 0.6667, 0.3648], ["C", 0.3333, 0.0, 0.3648], ["C", 0.1667, 0.1667, 0.3648], ["C", 0.3333, 0.5, 0.3648], ["C", 0.5, 0.8333, 0.3648], ["C", 0.5, 0.3333, 0.3648], ["C", 0.6667, 0.6667, 0.3648], ["C", 0.8333, 0.0, 0.3648], ["C", 0.6667, 0.1667, 0.3648], ["C", 0.8333, 0.5, 0.3648], ["C", 0.0, 0.8333, 0.3648], ["C", 0.0, 0.3333, 0.3648], ["H", 0.1667, 0.6667, 0.3415], ["H", 0.3333, 0.0, 0.3415], ["H", 0.1667, 0.1667, 0.3415], ["H", 0.3333, 0.5, 0.3415], ["H", 0.5, 0.8333, 0.3415], ["H", 0.5, 0.3333, 0.3415], ["H", 0.6667, 0.6667, 0.3415], ["H", 0.8333, 0.0, 0.3415], ["H", 0.6667, 0.1667, 0.3415], ["H", 0.8333, 0.5, 0.3415], ["H", 0.0, 0.8333, 0.3415], ["H", 0.0, 0.3333, 0.3415], ["Si", 0.9961, 0.4977, 0.0018], ["Si", 0.1707, 0.8343, 0.9993], ["Si", 0.9914, 0.9999, 0.9971], ["Si", 0.1676, 0.3361, 0.9993], ["Si", 0.33, 0.6677, 0.0022], ["Si", 0.3372, 0.1709, 0.9974], ["Si", 0.4997, 0.5052, 0.0011], ["Si", 0.6698, 0.8373, 0.9997], ["Si", 0.5034, 0.0037, 0.0012], ["Si", 0.6686, 0.3342, 0.0013], ["Si", 0.8332, 0.663, 0.9999], ["Si", 0.8349, 0.1631, 0.9995], ["C", 0.1647, 0.6666, 0.0142], ["C", 0.3341, 0.0033, 0.013], ["C", 0.1664, 0.1668, 0.0109], ["C", 0.3317, 0.5019, 0.0147], ["C", 0.4989, 0.8326, 0.0135], ["C", 0.5005, 0.3362, 0.013], ["C", 0.6687, 0.669, 0.0132], ["C", 0.8322, 0.9995, 0.0151], ["C", 0.6698, 0.1685, 0.0141], ["C", 0.8326, 0.4996, 0.0158], ["C", 0.0015, 0.8348, 0.0112], ["C", 0.0008, 0.3326, 0.0133], ["Si", 0.1662, 0.6668, 0.0555], ["Si", 0.333, 0.0011, 0.0546], ["Si", 0.1663, 0.1663, 0.0537], ["Si", 0.3327, 0.5002, 0.0556], ["Si", 0.5001, 0.8332, 0.0551], ["Si", 0.4998, 0.3335, 0.0548], ["Si", 0.6675, 0.6674, 0.0548], ["Si", 0.8334, 0.9999, 0.0552], ["Si", 0.6677, 0.167, 0.0551], ["Si", 0.833, 0.4999, 0.0559], ["Si", 0.0003, 0.8341, 0.0539], ["Si", 0.9999, 0.3325, 0.0548], ["C", 0.1667, 0.5, 0.0686], ["C", 0.3333, 0.8333, 0.0686], ["C", 0.1667, 1.0, 0.0686], ["C", 0.3333, 0.3333, 0.0686], ["C", 0.5, 0.6667, 0.0686], ["C", 0.5, 0.1667, 0.0686], ["C", 0.6667, 0.5, 0.0686], ["C", 0.8333, 0.8333, 0.0686], ["C", 0.6667, 1.0, 0.0686], ["C", 0.8333, 0.3333, 0.0686], ["C", 0.0, 0.6667, 0.0686], ["C", 0.0, 0.1667, 0.0686], ["Si", 0.1667, 0.5, 0.11], ["Si", 0.3333, 0.8333, 0.11], ["Si", 0.1667, 1.0, 0.11], ["Si", 0.3333, 0.3333, 0.11], ["Si", 0.5, 0.6667, 0.11], ["Si", 0.5, 0.1667, 0.11], ["Si", 0.6667, 0.5, 0.11], ["Si", 0.8333, 0.8333, 0.11], ["Si", 0.6667, 1.0, 0.11], ["Si", 0.8333, 0.3333, 0.11], ["Si", 0.0, 0.6667, 0.11], ["Si", 0.0, 0.1667, 0.11], ["C", 0.1667, 0.6667, 0.1238], ["C", 0.3333, 0.0, 0.1238], ["C", 0.1667, 0.1667, 0.1238], ["C", 0.3333, 0.5, 0.1238], ["C", 0.5, 0.8333, 0.1238], ["C", 0.5, 0.3333, 0.1238], ["C", 0.6667, 0.6667, 0.1238], ["C", 0.8333, 0.0, 0.1238], ["C", 0.6667, 0.1667, 0.1238], ["C", 0.8333, 0.5, 0.1238], ["C", 0.0, 0.8333, 0.1238], ["C", 0.0, 0.3333, 0.1238], ["Si", 0.1667, 0.6667, 0.165], ["Si", 0.3333, 0.0, 0.165], ["Si", 0.1667, 0.1667, 0.165], ["Si", 0.3333, 0.5, 0.165], ["Si", 0.5, 0.8333, 0.165], ["Si", 0.5, 0.3333, 0.165], ["Si", 0.6667, 0.6667, 0.165], ["Si", 0.8333, 0.0, 0.165], ["Si", 0.6667, 0.1667, 0.165], ["Si", 0.8333, 0.5, 0.165], ["Si", 0.0, 0.8333, 0.165], ["Si", 0.0, 0.3333, 0.165], ["C", 1.0, 0.5, 0.1786], ["C", 0.1667, 0.8333, 0.1786], ["C", 0.0, 0.0, 0.1786], ["C", 0.1667, 0.3333, 0.1786], ["C", 0.3333, 0.6667, 0.1786], ["C", 0.3333, 0.1667, 0.1786], ["C", 0.5, 0.5, 0.1786], ["C", 0.6667, 0.8333, 0.1786], ["C", 0.5, 1.0, 0.1786], ["C", 0.6667, 0.3333, 0.1786], ["C", 0.8333, 0.6667, 0.1786], ["C", 0.8333, 0.1667, 0.1786], ["Si", 1.0, 0.5, 0.22], ["Si", 0.1667, 0.8333, 0.22], ["Si", 0.0, 0.0, 0.22], ["Si", 0.1667, 0.3333, 0.22], ["Si", 0.3333, 0.6667, 0.22], ["Si", 0.3333, 0.1667, 0.22], ["Si", 0.5, 0.5, 0.22], ["Si", 0.6667, 0.8333, 0.22], ["Si", 0.5, 1.0, 0.22], ["Si", 0.6667, 0.3333, 0.22], ["Si", 0.8333, 0.6667, 0.22], ["Si", 0.8333, 0.1667, 0.22], ["C", 0.1667, 0.6667, 0.2338], ["C", 0.3333, 0.0, 0.2338], ["C", 0.1667, 0.1667, 0.2338], ["C", 0.3333, 0.5, 0.2338], ["C", 0.5, 0.8333, 0.2338], ["C", 0.5, 0.3333, 0.2338], ["C", 0.6667, 0.6667, 0.2338], ["C", 0.8333, 0.0, 0.2338], ["C", 0.6667, 0.1667, 0.2338], ["C", 0.8333, 0.5, 0.2338], ["C", 0.0, 0.8333, 0.2338], ["C", 0.0, 0.3333, 0.2338], ["H", 0.1667, 0.6667, 0.2571], ["H", 0.3333, 0.0, 0.2571], ["H", 0.1667, 0.1667, 0.2571], ["H", 0.3333, 0.5, 0.2571], ["H", 0.5, 0.8333, 0.2571], ["H", 0.5, 0.3333, 0.2571], ["H", 0.6667, 0.6667, 0.2571], ["H", 0.8333, 0.0, 0.2571], ["H", 0.6667, 0.1667, 0.2571], ["H", 0.8333, 0.5, 0.2571], ["H", 0.0, 0.8333, 0.2571], ["H", 0.0, 0.3333, 0.2571], ["Si", 0.5057, 0.5213, 0.9025], ["O", 0.4117, 0.5577, 0.8159], ["O", 0.5219, 0.2561, 0.8175], ["O", 0.1981, 0.2286, 0.6832], ["O", 0.6193, 0.8528, 0.8465], ["O", 0.8145, 0.3008, 0.7355], ["Si", 0.1717, 0.1856, 0.6495], ["Si", 0.2154, 0.079, 0.8763], ["Si", 0.119, 0.344, 0.7633], ["O", 0.7634, 0.3737, 0.7915], ["O", 0.1543, 0.0101, 0.7908], ["O", 0.4718, 0.3627, 0.9137], ["O", 0.4714, 0.0188, 0.634], ["O", 0.3423, 0.8688, 0.7246], ["O", 0.8026, 0.67, 0.6348], ["O", 0.9569, 0.9959, 0.9628], ["Si", 0.981, 0.8715, 0.731], ["O", 0.6701, 0.7761, 0.7964], ["O", 0.1923, 0.6932, 0.6819], ["O", 0.4782, 0.521, 0.9659], ["O", 0.1828, 0.8583, 0.6322], ["O", 0.7101, 0.3461, 0.6338], ["O", 0.1955, 0.325, 0.6314], ["O", 0.6627, 0.6479, 0.9136], ["O", 0.0999, 0.9195, 0.8652], ["O", 0.7066, 0.0785, 0.8073], ["O", 0.3944, 0.4029, 0.7228], ["O", 0.5547, 0.4222, 0.7712], ["Si", 0.8166, 0.781, 0.9028], ["O", 0.0434, 0.4108, 0.6664], ["O", 0.1328, 0.6559, 0.9168], ["Si", 0.3305, 0.8223, 0.7969], ["O", 0.3955, 0.8609, 0.9216], ["O", 0.6867, 0.3467, 0.9654], ["O", 0.5076, 0.5501, 0.868], ["Si", 0.481, 0.3396, 0.7409], ["Si", 0.5382, 0.0153, 0.9317], ["O", 0.9558, 0.2499, 0.7753], ["Si", 0.6303, 0.403, 0.8003], ["O", 0.6855, 0.0224, 0.9235], ["Si", 0.8036, 0.9937, 0.9448], ["O", 0.1585, 0.1898, 0.8686], ["O", 0.3019, 0.518, 0.6847], ["Nb", 0.5459, 0.9862, 0.7257], ["O", 0.5845, 0.0868, 0.8543], ["Nb", 0.595, 0.6652, 0.8329], ["O", 0.6967, 0.9752, 0.7532], ["O", 0.068, 0.8122, 0.7118], ["O", 0.2738, 0.6955, 0.8215], ["Nb", 0.7606, 0.2087, 0.7743], ["O", 0.9796, 0.7634, 0.8184], ["O", 0.8145, 0.395, 0.6821], ["Si", 0.0642, 0.8338, 0.7883], ["Nb", 0.0381, 0.2715, 0.8643], ["Si", 0.2031, 0.1221, 0.7636], ["O", 0.9803, 0.633, 0.8676], ["Si", 0.3347, 0.509, 0.9506], ["O", 0.6029, 0.8753, 0.7007], ["Si", 0.2492, 0.5374, 0.8133], ["O", 0.034, 0.3544, 0.8959], ["O", 0.3599, 0.1727, 0.7493], ["O", 0.2054, 0.2652, 0.7753], ["O", 0.8499, 0.2153, 0.6356], ["O", 0.8393, 0.8494, 0.7147], ["Si", 0.2552, 0.754, 0.9399], ["Si", 0.2182, 0.8313, 0.7002], ["Si", 0.4019, 0.1997, 0.9271], ["O", 0.3697, 0.5357, 0.9166], ["O", 0.9775, 0.4964, 0.9663], ["Si", 0.605, 0.8146, 0.7687], ["O", 0.0316, 0.0402, 0.6363], ["O", 0.5097, 0.0082, 0.9666], ["O", 0.5673, 0.1121, 0.7575], ["O", 0.8399, 0.1469, 0.9645], ["O", 0.8258, 0.6296, 0.9648], ["Si", 0.8786, 0.3746, 0.6511], ["O", 0.8468, 0.4844, 0.9175], ["O", 0.6385, 0.6584, 0.6834], ["O", 0.1326, 0.4166, 0.8349], ["O", 0.3589, 0.1867, 0.9619], ["O", 0.2952, 0.9828, 0.6808], ["O", 0.6606, 0.8105, 0.635], ["O", 0.2494, 0.0924, 0.9109], ["O", 0.4494, 0.8098, 0.7762], ["Si", 0.4662, 0.109, 0.836], ["O", 0.5172, 0.5227, 0.634], ["Si", 0.688, 0.0273, 0.8414], ["O", 0.1923, 0.368, 0.9634], ["Si", 0.8304, 0.4866, 0.9523], ["O", 0.3886, 0.9736, 0.8136], ["O", 0.5159, 0.1459, 0.92], ["Si", 0.7179, 0.3055, 0.7089], ["O", 0.0842, 0.0428, 0.7378], ["O", 0.8195, 0.7629, 0.8655], ["O", 0.2878, 0.6318, 0.6351], ["O", 0.6101, 0.1344, 0.6986], ["O", 0.3076, 0.1472, 0.6354], ["Si", 0.9705, 0.769, 0.8533], ["Si", 0.6653, 0.7703, 0.7102], ["O", 0.9459, 0.7868, 0.7623], ["Si", 0.2545, 0.3762, 0.7045], ["O", 0.131, 0.3546, 0.728], ["Si", 0.1966, 0.5589, 0.666], ["O", 0.6731, 0.5435, 0.8208], ["O", 0.5867, 0.704, 0.7417], ["O", 0.9786, 0.5244, 0.6308], ["O", 0.3623, 0.12, 0.8596], ["O", 0.8479, 0.1197, 0.8557], ["O", 0.3112, 0.6518, 0.9626], ["O", 0.9508, 0.7585, 0.9127], ["O", 0.1949, 0.8225, 0.9639], ["O", 0.6081, 0.3597, 0.7191], ["Si", 0.6567, 0.6649, 0.6486], ["O", 0.1951, 0.5002, 0.7796], ["Si", 0.3204, 0.997, 0.6468], ["Si", 0.9811, 0.6291, 0.9031], ["O", 0.6772, 0.8523, 0.9645], ["O", 0.1845, 0.7896, 0.7793], ["O", 0.8467, 0.9345, 0.9141]]}, "structure_after_r2scan": {"lattice_angstrom": [[9.228, 5.328, 0.0], [-9.228, 5.328, 0.0], [0.0, 0.0, 45.779]], "sites_fractional": [["Si", 0.9967, 0.5062, 0.5966], ["Si", 0.1651, 0.8336, 0.5968], ["Si", 0.0015, 0.004, 0.5999], ["Si", 0.1704, 0.3344, 0.5967], ["Si", 0.3238, 0.6588, 0.6003], ["Si", 0.332, 0.1666, 0.5961], ["Si", 0.501, 0.5025, 0.5982], ["Si", 0.664, 0.8309, 0.5997], ["Si", 0.4983, 0.0034, 0.5984], ["Si", 0.6749, 0.3358, 0.6], ["Si", 0.828, 0.6654, 0.5988], ["Si", 0.8354, 0.1744, 0.6005], ["C", 0.1664, 0.6688, 0.5842], ["C", 0.3324, 0.0016, 0.5835], ["C", 0.1657, 0.1654, 0.5836], ["C", 0.3346, 0.5014, 0.5845], ["C", 0.4954, 0.8318, 0.5875], ["C", 0.5017, 0.3335, 0.5867], ["C", 0.6652, 0.6682, 0.5837], ["C", 0.8328, 0.0026, 0.5876], ["C", 0.6665, 0.1659, 0.5851], ["C", 0.8303, 0.5031, 0.5833], ["C", 0.9972, 0.8346, 0.5862], ["C", 0.0027, 0.3373, 0.5851], ["Si", 0.1668, 0.6668, 0.5434], ["Si", 0.3334, 0.0005, 0.5429], ["Si", 0.1662, 0.1658, 0.5429], ["Si", 0.3339, 0.5009, 0.5435], ["Si", 0.499, 0.8326, 0.5447], ["Si", 0.501, 0.3334, 0.5441], ["Si", 0.6664, 0.6668, 0.5434], ["Si", 0.8331, 0.0005, 0.5447], ["Si", 0.6669, 0.1664, 0.544], ["Si", 0.8322, 0.5005, 0.5432], ["Si", 0.9988, 0.8333, 0.5441], ["Si", 0.0003, 0.3338, 0.5438], ["C", 0.1667, 0.5, 0.53], ["C", 0.3333, 0.8333, 0.53], ["C", 0.1667, 1.0, 0.53], ["C", 0.3333, 0.3333, 0.53], ["C", 0.5, 0.6667, 0.53], ["C", 0.5, 0.1667, 0.53], ["C", 0.6667, 0.5, 0.53], ["C", 0.8333, 0.8333, 0.53], ["C", 0.6667, 1.0, 0.53], ["C", 0.8333, 0.3333, 0.53], ["C", 0.0, 0.6667, 0.53], ["C", 0.0, 0.1667, 0.53], ["Si", 0.1667, 0.5, 0.4886], ["Si", 0.3333, 0.8333, 0.4886], ["Si", 0.1667, 1.0, 0.4886], ["Si", 0.3333, 0.3333, 0.4886], ["Si", 0.5, 0.6667, 0.4886], ["Si", 0.5, 0.1667, 0.4886], ["Si", 0.6667, 0.5, 0.4886], ["Si", 0.8333, 0.8333, 0.4886], ["Si", 0.6667, 1.0, 0.4886], ["Si", 0.8333, 0.3333, 0.4886], ["Si", 0.0, 0.6667, 0.4886], ["Si", 0.0, 0.1667, 0.4886], ["C", 0.1667, 0.6667, 0.4748], ["C", 0.3333, 0.0, 0.4748], ["C", 0.1667, 0.1667, 0.4748], ["C", 0.3333, 0.5, 0.4748], ["C", 0.5, 0.8333, 0.4748], ["C", 0.5, 0.3333, 0.4748], ["C", 0.6667, 0.6667, 0.4748], ["C", 0.8333, 0.0, 0.4748], ["C", 0.6667, 0.1667, 0.4748], ["C", 0.8333, 0.5, 0.4748], ["C", 0.0, 0.8333, 0.4748], ["C", 0.0, 0.3333, 0.4748], ["Si", 0.1667, 0.6667, 0.4336], ["Si", 0.3333, 0.0, 0.4336], ["Si", 0.1667, 0.1667, 0.4336], ["Si", 0.3333, 0.5, 0.4336], ["Si", 0.5, 0.8333, 0.4336], ["Si", 0.5, 0.3333, 0.4336], ["Si", 0.6667, 0.6667, 0.4336], ["Si", 0.8333, 0.0, 0.4336], ["Si", 0.6667, 0.1667, 0.4336], ["Si", 0.8333, 0.5, 0.4336], ["Si", 0.0, 0.8333, 0.4336], ["Si", 0.0, 0.3333, 0.4336], ["C", 1.0, 0.5, 0.42], ["C", 0.1667, 0.8333, 0.42], ["C", 0.0, 0.0, 0.42], ["C", 0.1667, 0.3333, 0.42], ["C", 0.3333, 0.6667, 0.42], ["C", 0.3333, 0.1667, 0.42], ["C", 0.5, 0.5, 0.42], ["C", 0.6667, 0.8333, 0.42], ["C", 0.5, 1.0, 0.42], ["C", 0.6667, 0.3333, 0.42], ["C", 0.8333, 0.6667, 0.42], ["C", 0.8333, 0.1667, 0.42], ["Si", 1.0, 0.5, 0.3786], ["Si", 0.1667, 0.8333, 0.3786], ["Si", 0.0, 0.0, 0.3786], ["Si", 0.1667, 0.3333, 0.3786], ["Si", 0.3333, 0.6667, 0.3786], ["Si", 0.3333, 0.1667, 0.3786], ["Si", 0.5, 0.5, 0.3786], ["Si", 0.6667, 0.8333, 0.3786], ["Si", 0.5, 1.0, 0.3786], ["Si", 0.6667, 0.3333, 0.3786], ["Si", 0.8333, 0.6667, 0.3786], ["Si", 0.8333, 0.1667, 0.3786], ["C", 0.1667, 0.6667, 0.3648], ["C", 0.3333, 0.0, 0.3648], ["C", 0.1667, 0.1667, 0.3648], ["C", 0.3333, 0.5, 0.3648], ["C", 0.5, 0.8333, 0.3648], ["C", 0.5, 0.3333, 0.3648], ["C", 0.6667, 0.6667, 0.3648], ["C", 0.8333, 0.0, 0.3648], ["C", 0.6667, 0.1667, 0.3648], ["C", 0.8333, 0.5, 0.3648], ["C", 0.0, 0.8333, 0.3648], ["C", 0.0, 0.3333, 0.3648], ["H", 0.1667, 0.6667, 0.3415], ["H", 0.3333, 0.0, 0.3415], ["H", 0.1667, 0.1667, 0.3415], ["H", 0.3333, 0.5, 0.3415], ["H", 0.5, 0.8333, 0.3415], ["H", 0.5, 0.3333, 0.3415], ["H", 0.6667, 0.6667, 0.3415], ["H", 0.8333, 0.0, 0.3415], ["H", 0.6667, 0.1667, 0.3415], ["H", 0.8333, 0.5, 0.3415], ["H", 0.0, 0.8333, 0.3415], ["H", 0.0, 0.3333, 0.3415], ["Si", 0.9962, 0.4957, 0.002], ["Si", 0.1707, 0.8317, 0.9992], ["Si", 0.9923, 0.9981, 0.9973], ["Si", 0.1676, 0.3343, 0.9994], ["Si", 0.3308, 0.6658, 0.0024], ["Si", 0.3372, 0.1682, 0.9978], ["Si", 0.4998, 0.5029, 0.0013], ["Si", 0.6699, 0.8346, 0.0001], ["Si", 0.5033, 0.0011, 0.0012], ["Si", 0.668, 0.3317, 0.0016], ["Si", 0.8326, 0.6607, 1.0], ["Si", 0.8345, 0.1609, 0.9995], ["C", 0.1651, 0.6646, 0.0142], ["C", 0.3342, 0.0009, 0.013], ["C", 0.1668, 0.1652, 0.011], ["C", 0.3319, 0.5002, 0.0148], ["C", 0.4993, 0.8309, 0.0136], ["C", 0.5002, 0.3342, 0.0131], ["C", 0.6686, 0.6668, 0.0134], ["C", 0.8326, 0.9978, 0.0153], ["C", 0.6693, 0.1662, 0.0141], ["C", 0.8325, 0.4978, 0.0159], ["C", 0.0016, 0.8328, 0.0111], ["C", 0.0006, 0.3307, 0.0133], ["Si", 0.1662, 0.6664, 0.0554], ["Si", 0.333, 0.0005, 0.0545], ["Si", 0.1662, 0.1659, 0.0537], ["Si", 0.3327, 0.5, 0.0556], ["Si", 0.5001, 0.8327, 0.0551], ["Si", 0.4998, 0.3333, 0.0547], ["Si", 0.6675, 0.6669, 0.0549], ["Si", 0.8333, 0.9996, 0.0552], ["Si", 0.6676, 0.1666, 0.0551], ["Si", 0.8329, 0.4995, 0.0559], ["Si", 0.0003, 0.8336, 0.0539], ["Si", 0.9999, 0.3321, 0.0548], ["C", 0.1667, 0.5, 0.0686], ["C", 0.3333, 0.8333, 0.0686], ["C", 0.1667, 1.0, 0.0686], ["C", 0.3333, 0.3333, 0.0686], ["C", 0.5, 0.6667, 0.0686], ["C", 0.5, 0.1667, 0.0686], ["C", 0.6667, 0.5, 0.0686], ["C", 0.8333, 0.8333, 0.0686], ["C", 0.6667, 1.0, 0.0686], ["C", 0.8333, 0.3333, 0.0686], ["C", 0.0, 0.6667, 0.0686], ["C", 0.0, 0.1667, 0.0686], ["Si", 0.1667, 0.5, 0.11], ["Si", 0.3333, 0.8333, 0.11], ["Si", 0.1667, 1.0, 0.11], ["Si", 0.3333, 0.3333, 0.11], ["Si", 0.5, 0.6667, 0.11], ["Si", 0.5, 0.1667, 0.11], ["Si", 0.6667, 0.5, 0.11], ["Si", 0.8333, 0.8333, 0.11], ["Si", 0.6667, 1.0, 0.11], ["Si", 0.8333, 0.3333, 0.11], ["Si", 0.0, 0.6667, 0.11], ["Si", 0.0, 0.1667, 0.11], ["C", 0.1667, 0.6667, 0.1238], ["C", 0.3333, 0.0, 0.1238], ["C", 0.1667, 0.1667, 0.1238], ["C", 0.3333, 0.5, 0.1238], ["C", 0.5, 0.8333, 0.1238], ["C", 0.5, 0.3333, 0.1238], ["C", 0.6667, 0.6667, 0.1238], ["C", 0.8333, 0.0, 0.1238], ["C", 0.6667, 0.1667, 0.1238], ["C", 0.8333, 0.5, 0.1238], ["C", 0.0, 0.8333, 0.1238], ["C", 0.0, 0.3333, 0.1238], ["Si", 0.1667, 0.6667, 0.165], ["Si", 0.3333, 0.0, 0.165], ["Si", 0.1667, 0.1667, 0.165], ["Si", 0.3333, 0.5, 0.165], ["Si", 0.5, 0.8333, 0.165], ["Si", 0.5, 0.3333, 0.165], ["Si", 0.6667, 0.6667, 0.165], ["Si", 0.8333, 0.0, 0.165], ["Si", 0.6667, 0.1667, 0.165], ["Si", 0.8333, 0.5, 0.165], ["Si", 0.0, 0.8333, 0.165], ["Si", 0.0, 0.3333, 0.165], ["C", 1.0, 0.5, 0.1786], ["C", 0.1667, 0.8333, 0.1786], ["C", 0.0, 0.0, 0.1786], ["C", 0.1667, 0.3333, 0.1786], ["C", 0.3333, 0.6667, 0.1786], ["C", 0.3333, 0.1667, 0.1786], ["C", 0.5, 0.5, 0.1786], ["C", 0.6667, 0.8333, 0.1786], ["C", 0.5, 1.0, 0.1786], ["C", 0.6667, 0.3333, 0.1786], ["C", 0.8333, 0.6667, 0.1786], ["C", 0.8333, 0.1667, 0.1786], ["Si", 1.0, 0.5, 0.22], ["Si", 0.1667, 0.8333, 0.22], ["Si", 0.0, 0.0, 0.22], ["Si", 0.1667, 0.3333, 0.22], ["Si", 0.3333, 0.6667, 0.22], ["Si", 0.3333, 0.1667, 0.22], ["Si", 0.5, 0.5, 0.22], ["Si", 0.6667, 0.8333, 0.22], ["Si", 0.5, 1.0, 0.22], ["Si", 0.6667, 0.3333, 0.22], ["Si", 0.8333, 0.6667, 0.22], ["Si", 0.8333, 0.1667, 0.22], ["C", 0.1667, 0.6667, 0.2338], ["C", 0.3333, 0.0, 0.2338], ["C", 0.1667, 0.1667, 0.2338], ["C", 0.3333, 0.5, 0.2338], ["C", 0.5, 0.8333, 0.2338], ["C", 0.5, 0.3333, 0.2338], ["C", 0.6667, 0.6667, 0.2338], ["C", 0.8333, 0.0, 0.2338], ["C", 0.6667, 0.1667, 0.2338], ["C", 0.8333, 0.5, 0.2338], ["C", 0.0, 0.8333, 0.2338], ["C", 0.0, 0.3333, 0.2338], ["H", 0.1667, 0.6667, 0.2571], ["H", 0.3333, 0.0, 0.2571], ["H", 0.1667, 0.1667, 0.2571], ["H", 0.3333, 0.5, 0.2571], ["H", 0.5, 0.8333, 0.2571], ["H", 0.5, 0.3333, 0.2571], ["H", 0.6667, 0.6667, 0.2571], ["H", 0.8333, 0.0, 0.2571], ["H", 0.6667, 0.1667, 0.2571], ["H", 0.8333, 0.5, 0.2571], ["H", 0.0, 0.8333, 0.2571], ["H", 0.0, 0.3333, 0.2571], ["Si", 0.5077, 0.5123, 0.9029], ["O", 0.4173, 0.5364, 0.8163], ["O", 0.5311, 0.2366, 0.8191], ["O", 0.1992, 0.218, 0.6831], ["O", 0.6251, 0.8315, 0.8466], ["O", 0.8145, 0.2696, 0.735], ["Si", 0.1716, 0.1792, 0.6493], ["Si", 0.2235, 0.0604, 0.8765], ["Si", 0.1252, 0.326, 0.764], ["O", 0.7664, 0.3511, 0.791], ["O", 0.1631, 0.9925, 0.7908], ["O", 0.4695, 0.353, 0.9143], ["O", 0.4716, 0.014, 0.6341], ["O", 0.3441, 0.8542, 0.7248], ["O", 0.8039, 0.6667, 0.6345], ["O", 0.9589, 0.9945, 0.9629], ["Si", 0.9845, 0.8545, 0.7317], ["O", 0.6736, 0.7558, 0.7961], ["O", 0.1977, 0.6837, 0.6815], ["O", 0.4783, 0.5178, 0.9661], ["O", 0.1834, 0.8534, 0.6323], ["O", 0.7119, 0.3419, 0.634], ["O", 0.1988, 0.3201, 0.6315], ["O", 0.6652, 0.6375, 0.9142], ["O", 0.1073, 0.9005, 0.866], ["O", 0.7132, 0.0588, 0.8081], ["O", 0.4007, 0.3865, 0.7224], ["O", 0.554, 0.3995, 0.7725], ["Si", 0.8186, 0.7712, 0.9031], ["O", 0.0466, 0.4027, 0.6661], ["O", 0.1337, 0.6455, 0.9174], ["Si", 0.335, 0.8016, 0.7981], ["O", 0.3943, 0.8571, 0.9214], ["O", 0.6859, 0.3422, 0.9657], ["O", 0.5132, 0.5353, 0.8683], ["Si", 0.4858, 0.3233, 0.7413], ["Si", 0.5394, 0.0088, 0.9318], ["O", 0.9614, 0.2298, 0.7754], ["Si", 0.6352, 0.3814, 0.8008], ["O", 0.6855, 0.0132, 0.9236], ["Si", 0.8049, 0.9875, 0.9452], ["O", 0.1685, 0.1704, 0.867], ["O", 0.3045, 0.5065, 0.6852], ["Nb", 0.5475, 0.9708, 0.726], ["O", 0.5928, 0.0654, 0.8554], ["Nb", 0.6016, 0.6451, 0.8327], ["O", 0.6992, 0.9575, 0.754], ["O", 0.0701, 0.7963, 0.7117], ["O", 0.281, 0.6758, 0.8227], ["Nb", 0.765, 0.185, 0.7746], ["O", 0.9824, 0.7499, 0.8189], ["O", 0.8156, 0.3775, 0.6826], ["Si", 0.0698, 0.8164, 0.7888], ["Nb", 0.0452, 0.2491, 0.8648], ["Si", 0.2093, 0.1043, 0.7637], ["O", 0.9792, 0.6168, 0.8683], ["Si", 0.3359, 0.5054, 0.9505], ["O", 0.611, 0.8657, 0.7012], ["Si", 0.2556, 0.5177, 0.8143], ["O", 0.0434, 0.3262, 0.8974], ["O", 0.3646, 0.1549, 0.7486], ["O", 0.2128, 0.2477, 0.7756], ["O", 0.8498, 0.2083, 0.6354], ["O", 0.8425, 0.8328, 0.7157], ["Si", 0.2558, 0.7492, 0.9401], ["Si", 0.2217, 0.8199, 0.7001], ["Si", 0.4026, 0.191, 0.9277], ["O", 0.3739, 0.5316, 0.9166], ["O", 0.9766, 0.4931, 0.9666], ["Si", 0.6071, 0.7958, 0.7689], ["O", 0.0307, 0.036, 0.6361], ["O", 0.5095, 0.9999, 0.9666], ["O", 0.569, 0.0915, 0.7584], ["O", 0.8389, 0.1418, 0.9645], ["O", 0.824, 0.6245, 0.9649], ["Si", 0.88, 0.3666, 0.651], ["O", 0.8462, 0.4752, 0.918], ["O", 0.6418, 0.6489, 0.6831], ["O", 0.1398, 0.3972, 0.836], ["O", 0.3583, 0.1808, 0.9622], ["O", 0.2971, 0.9726, 0.6811], ["O", 0.6594, 0.8046, 0.6352], ["O", 0.2525, 0.0782, 0.9114], ["O", 0.4509, 0.7879, 0.7766], ["Si", 0.4752, 0.0884, 0.8371], ["O", 0.518, 0.5177, 0.6338], ["Si", 0.6954, 0.0061, 0.8421], ["O", 0.1932, 0.366, 0.9635], ["Si", 0.8292, 0.4818, 0.9527], ["O", 0.3969, 0.9539, 0.8145], ["O", 0.5212, 0.1427, 0.9208], ["Si", 0.7202, 0.2864, 0.7094], ["O", 0.0879, 0.0257, 0.7384], ["O", 0.8243, 0.7519, 0.8659], ["O", 0.2905, 0.6234, 0.6351], ["O", 0.604, 0.1179, 0.6988], ["O", 0.3072, 0.1409, 0.6357], ["Si", 0.9736, 0.7543, 0.8537], ["Si", 0.6696, 0.7572, 0.7104], ["O", 0.9521, 0.7692, 0.7628], ["Si", 0.26, 0.3643, 0.7047], ["O", 0.1385, 0.3407, 0.7288], ["Si", 0.2012, 0.5487, 0.6658], ["O", 0.6813, 0.5238, 0.8211], ["O", 0.5873, 0.687, 0.7414], ["O", 0.9795, 0.5177, 0.6312], ["O", 0.3711, 0.0971, 0.861], ["O", 0.856, 0.0956, 0.8563], ["O", 0.3128, 0.6488, 0.9624], ["O", 0.9532, 0.749, 0.9132], ["O", 0.1954, 0.8182, 0.9638], ["O", 0.619, 0.3486, 0.7209], ["Si", 0.6575, 0.6594, 0.6483], ["O", 0.1995, 0.4807, 0.7807], ["Si", 0.3208, 0.9908, 0.647], ["Si", 0.9819, 0.6183, 0.9037], ["O", 0.6791, 0.8466, 0.9648], ["O", 0.1875, 0.7678, 0.781], ["O", 0.8463, 0.9234, 0.9147]]}, "definitions": "The barrier for holes is the channel's valence edge less the insulator's, and that for electrons is the insulator's conduction edge less the channel's. By our own rule, the glass's valence edge passes over one filled level for every 20 anions, which in oxides usually puts it 0.2 to 0.7 eV under the highest, and with nitrogen can put it further. Its conduction edge passes over up to as many empty levels that are spread over fewer than ten atoms.", "run_times": ["r²SCAN and HSE06 on the channel's crystal (8 atoms): 8 s on 16 vCPUs (Intel Xeon).", "melt, quench and vibrations of the glass with PET-MAD, 6 runs (113 atoms): 2,603 to 3,051 s each on 4 vCPUs (AMD EPYC).", "r²SCAN relaxation of the glass in the DFT code, 6 runs (113 atoms): 96 to 999 s each on 16 vCPUs (AMD EPYC, Intel Xeon).", "levels of the glass in the DFT code, once with HSE06 and twice with dielectric-dependent PBE0, 6 runs (113 atoms): 192 to 512 s each on 16 vCPUs (AMD EPYC, Intel Xeon).", "melt and quench of the insulator on the channel with PET-MAD, 10 runs (287 atoms): 746 to 1,639 s each on 16 vCPUs (AMD EPYC, Intel Xeon).", "r²SCAN relaxation of the stack in the DFT code, 10 runs (383 atoms): 158 to 807 s each on 16 vCPUs (AMD EPYC, Intel Xeon)."]}